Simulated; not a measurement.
{"material": "amorphous Nb₀.₆Y₀.₄O₁.₈N₀.₂ on 4H-SiC", "family": "amorphous insulators on GaN and silicon carbide", "design": {"channel": "4H-SiC", "host": "Nb", "guest": "Y", "share": 0.4, "nitrogen": 0.1}, "what": "one cell of amorphous Nb₀.₆Y₀.₄O₁.₈N₀.₂", "formula": "Nb21Y14N7O63", "method": "Quenched from the melt with the learned potential PET-MAD, which also gave the vibrations, and relaxed with its cell in r²SCAN (our DFT code). The gap with vibrations is from one snapshot, so its difference from the gap at rest is noisy. A gap is at Γ. It passes over one filled level for every 20 anions, and up to as many empty ones that are spread over fewer than ten atoms. The optical permittivity is from r²SCAN in VASP.", "check_against_measurements": {"summary": "Barriers for holes were compared with 18 photoemission values from three groups, mostly of simple oxides on GaN. A change of insulator within one group's values was 0.63 eV off, against 1.03 eV for predicting no change, but among the metal oxides alone it was hardly better than predicting no change. Barriers for electrons failed the same check (1.6 eV off, no better than no change), and oxynitrides, the interface's own dipole and the other properties are unchecked.", "properties": {"barrier for holes": {"bar": "missed, with an error in a change of 0.63 eV, where 0.5 was allowed and predicting no change gives 1.03", "least_change_taken_as_resolved": "0.65 eV"}}, "failed": {"barrier for electrons": "an error in a change of 1.63 eV, against a bar of 0.50 and 1.60 for predicting no change"}}, "known_limit": "Against 12 measured cases on GaN and SiC, ten of this method's conduction edges were within about 0.8 eV, as often high as low. MgO's was about 3 eV too low, and that of an oxide of Al and Ti 1.5 eV too high. So a change in the barrier for electrons between insulators was no better than predicting none.", "caveats": ["By our own rule, a cell is partly crystallised if its cations' strongest Bragg peak is over half a perfect crystal's. Glassy ones have 0.15 to 0.4 of it, and some lie between.", "The hybrid's gaps of these glasses can miss those of real films by about 2 eV either way. Silica's is 9.9 eV against a measured 8.9 (Afanas'ev and Stesmans, 2000), and MgO's barriers on GaN are 2.3 eV for holes and 0.1 for electrons, against a measured 1.2 and 2.8 (Supardan and colleagues, 2019)."], "quench_ps": 13.8, "partly_crystallised": false, "gap_ev": {"r2scan": 3.356, "hse06": 4.307, "dielectric_dependent_pbe0": 5.1, "dielectric_dependent_pbe0_with_vibrations": 4.903}, "cations": {"Nb": {"anions_around": 5.286, "median_bond_angstrom": 1.95}, "Y": {"anions_around": 6.643, "median_bond_angstrom": 2.327}}, "largest_force_left_ev_angstrom": 0.063, "structure_from_learned_potential": {"lattice_angstrom": [[11.928, 0.0, 0.0], [0.0, 11.928, 0.0], [0.0, 0.0, 11.928]], "sites_fractional": [["O", 0.4023, 0.4674, 0.3119], ["Nb", 0.3045, 0.0699, 0.4366], ["Y", 0.4497, 0.8475, 0.0336], ["O", 0.3009, 0.9696, 0.6797], ["Nb", 0.9431, 0.6783, 0.0294], ["Nb", 0.1033, 0.2781, 0.4274], ["O", 0.579, 0.1513, 0.7825], ["O", 0.8254, 0.3378, 0.2113], ["O", 0.265, 0.7113, 0.587], ["N", 0.3985, 0.4315, 0.082], ["O", 0.268, 0.8825, 0.1126], ["O", 0.812, 0.7751, 0.977], ["O", 0.8934, 0.5263, 0.329], ["Y", 0.985, 0.3901, 0.1084], ["O", 0.5231, 0.9698, 0.675], ["Y", 0.0522, 0.9532, 0.3899], ["Nb", 0.2359, 0.5308, 0.0397], ["Y", 0.7441, 0.5815, 0.2219], ["Nb", 0.4031, 0.1385, 0.0073], ["Nb", 0.4581, 0.5364, 0.1869], ["O", 0.728, 0.9912, 0.6348], ["O", 0.1005, 0.8217, 0.2561], ["O", 0.4667, 0.0259, 0.4592], ["O", 0.2304, 0.3605, 0.4019], ["N", 0.578, 0.4765, 0.8787], ["Nb", 0.4641, 0.3843, 0.9289], ["Y", 0.3076, 0.545, 0.4619], ["O", 0.5637, 0.6553, 0.2201], ["O", 0.6353, 0.9199, 0.3622], ["Y", 0.5379, 0.0544, 0.2662], ["O", 0.5062, 0.254, 0.2655], ["O", 0.5191, 0.2445, 0.9987], ["O", 0.0003, 0.1932, 0.7905], ["O", 0.3286, 0.6371, 0.1373], ["O", 0.4714, 0.0276, 0.0923], ["Y", 0.3256, 0.3055, 0.2345], ["O", 0.0318, 0.8129, 0.0389], ["Nb", 0.9862, 0.2872, 0.6738], ["Y", 0.2815, 0.7792, 0.2871], ["O", 0.9574, 0.2166, 0.0669], ["O", 0.8679, 0.9617, 0.3234], ["O", 0.5176, 0.6828, 0.7281], ["N", 0.6721, 0.8886, 0.1406], ["Y", 0.9566, 0.1008, 0.9369], ["Nb", 0.6542, 0.3073, 0.2547], ["O", 0.3245, 0.1738, 0.5496], ["O", 0.4162, 0.6823, 0.3931], ["O", 0.9454, 0.0059, 0.5349], ["O", 0.0321, 0.7746, 0.48], ["Nb", 0.0075, 0.5003, 0.813], ["O", 0.0887, 0.602, 0.0853], ["O", 0.3636, 0.8154, 0.8666], ["O", 0.89, 0.1896, 0.3953], ["O", 0.8777, 0.7389, 0.1971], ["O", 0.1003, 0.8366, 0.7297], ["Nb", 0.7744, 0.8487, 0.2636], ["O", 0.1888, 0.6251, 0.3562], ["Nb", 0.6544, 0.0225, 0.781], ["Y", 0.8857, 0.131, 0.2101], ["O", 0.9706, 0.4124, 0.9298], ["O", 0.0262, 0.317, 0.29], ["O", 0.5371, 0.6948, 0.9954], ["Nb", 0.6001, 0.9666, 0.5237], ["O", 0.6958, 0.1533, 0.2193], ["N", 0.7126, 0.3614, 0.3935], ["N", 0.7127, 0.7269, 0.3476], ["O", 0.099, 0.2273, 0.5825], ["O", 0.8458, 0.214, 0.6242], ["O", 0.3469, 0.0675, 0.8801], ["O", 0.8674, 0.5505, 0.088], ["Nb", 0.832, 0.1038, 0.5169], ["Y", 0.0205, 0.6689, 0.3267], ["Nb", 0.2724, 0.4365, 0.7723], ["O", 0.9779, 0.3717, 0.4953], ["O", 0.3222, 0.4804, 0.6359], ["O", 0.9571, 0.64, 0.8791], ["O", 0.3474, 0.1211, 0.2986], ["O", 0.1625, 0.5216, 0.8905], ["N", 0.3616, 0.3108, 0.8156], ["O", 0.1126, 0.0059, 0.9706], ["O", 0.1833, 0.4069, 0.1155], ["O", 0.2915, 0.1986, 0.0871], ["O", 0.1182, 0.3871, 0.7378], ["Nb", 0.5009, 0.6174, 0.8661], ["Nb", 0.7469, 0.9116, 0.0035], ["Nb", 0.8697, 0.3737, 0.371], ["Y", 0.3962, 0.1235, 0.7083], ["O", 0.0575, 0.0324, 0.21], ["O", 0.0632, 0.6039, 0.673], ["O", 0.863, 0.9984, 0.0694], ["O", 0.7895, 0.0319, 0.8667], ["N", 0.3606, 0.5274, 0.8934], ["O", 0.4573, 0.8561, 0.2546], ["Nb", 0.1155, 0.9244, 0.1124], ["Nb", 0.5489, 0.7652, 0.352], ["O", 0.5465, 0.8125, 0.518], ["O", 0.6126, 0.4484, 0.1797], ["Nb", 0.1117, 0.7361, 0.6159], ["O", 0.6056, 0.9263, 0.9048], ["Y", 0.4077, 0.8134, 0.6661], ["Y", 0.2229, 0.9259, 0.8359], ["O", 0.243, 0.9215, 0.4177], ["O", 0.6784, 0.0956, 0.4599], ["O", 0.1446, 0.1247, 0.4001], ["O", 0.9099, 0.4261, 0.7136]]}, "structure_after_r2scan": {"lattice_angstrom": [[11.819, 0.215, -0.272], [0.215, 12.092, 0.119], [-0.272, 0.119, 11.845]], "sites_fractional": [["O", 0.4082, 0.4616, 0.3244], ["Nb", 0.3048, 0.0654, 0.4219], ["Y", 0.4578, 0.8617, 0.0422], ["O", 0.297, 0.9685, 0.6793], ["Nb", 0.9413, 0.6786, 0.0268], ["Nb", 0.1122, 0.2719, 0.4329], ["O", 0.5644, 0.1548, 0.7804], ["O", 0.8235, 0.3389, 0.2053], ["O", 0.2718, 0.7077, 0.5912], ["N", 0.39, 0.4375, 0.0911], ["O", 0.267, 0.8776, 0.1107], ["O", 0.809, 0.7827, 0.9704], ["O", 0.8989, 0.5214, 0.3257], ["Y", 0.9804, 0.387, 0.1062], ["O", 0.5221, 0.9746, 0.6658], ["Y", 0.0548, 0.9445, 0.3912], ["Nb", 0.231, 0.5273, 0.0477], ["Y", 0.7446, 0.5805, 0.2159], ["Nb", 0.4032, 0.1572, 0.9941], ["Nb", 0.4541, 0.538, 0.201], ["O", 0.7274, 0.0008, 0.6334], ["O", 0.1016, 0.8164, 0.2554], ["O", 0.4711, 0.0235, 0.4444], ["O", 0.2333, 0.355, 0.4031], ["N", 0.5699, 0.497, 0.8993], ["Nb", 0.4661, 0.3984, 0.9455], ["Y", 0.3209, 0.5433, 0.4719], ["O", 0.5633, 0.6471, 0.2285], ["O", 0.6411, 0.9143, 0.3595], ["Y", 0.5457, 0.0646, 0.2625], ["O", 0.5095, 0.2532, 0.267], ["O", 0.5274, 0.2552, 0.0053], ["O", 0.0036, 0.1929, 0.7896], ["O", 0.3213, 0.6338, 0.1493], ["O", 0.4707, 0.0435, 0.0877], ["Y", 0.3245, 0.3079, 0.2357], ["O", 0.028, 0.8111, 0.0346], ["Nb", 0.9917, 0.2885, 0.6708], ["Y", 0.2857, 0.7726, 0.287], ["O", 0.9562, 0.2165, 0.0663], ["O", 0.872, 0.9553, 0.3178], ["O", 0.5132, 0.6844, 0.7349], ["N", 0.6708, 0.8921, 0.1351], ["Y", 0.9526, 0.1052, 0.9341], ["Nb", 0.6548, 0.3096, 0.2478], ["O", 0.3285, 0.1666, 0.5343], ["O", 0.4266, 0.6768, 0.398], ["O", 0.9481, 0.0037, 0.5339], ["O", 0.0363, 0.7687, 0.4787], ["Nb", 0.9959, 0.4968, 0.8113], ["O", 0.0852, 0.606, 0.0944], ["O", 0.3689, 0.81, 0.8676], ["O", 0.8884, 0.1871, 0.3919], ["O", 0.8766, 0.7368, 0.1938], ["O", 0.1069, 0.8301, 0.7286], ["Nb", 0.7745, 0.8473, 0.2615], ["O", 0.1963, 0.6218, 0.3629], ["Nb", 0.647, 0.0287, 0.7765], ["Y", 0.8897, 0.1295, 0.2083], ["O", 0.9505, 0.4111, 0.9245], ["O", 0.0271, 0.3095, 0.2921], ["O", 0.5343, 0.7042, 0.0079], ["Nb", 0.6052, 0.966, 0.5176], ["O", 0.6991, 0.1579, 0.2112], ["N", 0.716, 0.3623, 0.3873], ["N", 0.7198, 0.7223, 0.3466], ["O", 0.114, 0.2267, 0.5919], ["O", 0.8505, 0.2148, 0.6182], ["O", 0.3406, 0.0686, 0.8788], ["O", 0.865, 0.5529, 0.0828], ["Nb", 0.8331, 0.1046, 0.5143], ["Y", 0.0253, 0.6643, 0.3224], ["Nb", 0.2669, 0.4375, 0.7845], ["O", 0.9837, 0.3636, 0.4952], ["O", 0.3137, 0.4712, 0.6441], ["O", 0.9507, 0.6375, 0.8771], ["O", 0.3414, 0.1224, 0.2854], ["O", 0.1488, 0.5054, 0.9052], ["N", 0.3589, 0.3131, 0.8387], ["O", 0.1075, 0.0018, 0.9674], ["O", 0.1776, 0.408, 0.1283], ["O", 0.2947, 0.2135, 0.0762], ["O", 0.1128, 0.3838, 0.7475], ["Nb", 0.4826, 0.6353, 0.8775], ["Nb", 0.7478, 0.9184, 0.9997], ["Nb", 0.8728, 0.3707, 0.3662], ["Y", 0.3829, 0.122, 0.7048], ["O", 0.0616, 0.0265, 0.2101], ["O", 0.0715, 0.5987, 0.6806], ["O", 0.8661, 0.9995, 0.0683], ["O", 0.7852, 0.037, 0.8642], ["N", 0.3473, 0.5395, 0.897], ["O", 0.4609, 0.8477, 0.2497], ["Nb", 0.1121, 0.9193, 0.1101], ["Nb", 0.5572, 0.7618, 0.3556], ["O", 0.5553, 0.814, 0.519], ["O", 0.6083, 0.4495, 0.1729], ["Nb", 0.117, 0.728, 0.6196], ["O", 0.6022, 0.9343, 0.8996], ["Y", 0.4105, 0.8179, 0.6606], ["Y", 0.2245, 0.9238, 0.8372], ["O", 0.2531, 0.9166, 0.4124], ["O", 0.6795, 0.0908, 0.4454], ["O", 0.1406, 0.117, 0.4032], ["O", 0.9066, 0.4274, 0.7003]]}, "run_times": ["r²SCAN and HSE06 on the channel's crystal in our DFT code (8 atoms): 8 s on 16 vCPUs (Intel Xeon).", "melt, quench and vibrations of the glass with PET-MAD, 6 runs (105 atoms): 1,678 to 1,770 s each on 4 vCPUs (AMD EPYC).", "r²SCAN relaxation of the glass in our DFT code, 6 runs (105 atoms): 185 to 627 s each on 16 vCPUs (AMD EPYC, Intel Xeon).", "levels of the glass in our DFT code, once with HSE06 and twice with dielectric-dependent PBE0, 6 runs (105 atoms): 272 to 821 s each on 16 vCPUs (AMD EPYC, Intel Xeon).", "melt and quench of the insulator on the channel with PET-MAD, 10 runs (275 atoms): 678 to 1,442 s each on 16 vCPUs (AMD EPYC, Intel Xeon).", "r²SCAN relaxation of the stack in our DFT code, 10 runs (371 atoms): 176 to 492 s each on 16 vCPUs (AMD EPYC, Intel Xeon)."]}